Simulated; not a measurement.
{"formula": "InGaO3", "space_group": "R-3", "property": "point defect", "of": {"defect": "interstitial H"}, "method": {"name": "r²SCAN supercell at one k-point, searched from several starting structures in PBEsol, corrected for its size, and set against HSE06's band edges", "program": "VASP 6.6.1, with our DFT code for the band edges and the permittivity, and pydefect 0.10.1 for the correction", "known_error": "Hydrogen's levels were 0.07 eV from measured ones on average in eight semiconductors, though in wide gaps it came out deep where a shallow state is also seen; formation energies were 0.5 eV off for Schottky and Frenkel pairs, nearly all in halides, and a like calculation of neutral oxygen vacancies was 0.8 eV off."}, "notes": ["Charges from +1 to −1 were calculated, in a supercell of 80 atoms whose images lie 10.5 Å apart. There, at one mean-value k-point, away from Γ, VASP relaxed ten defect structures with PBEsol, and then, with r²SCAN, the best at each charge that the defect held. A relaxation stops, often at its first step in the second functional, once it is predicted to gain under 4 meV more in the first or 8 meV in the second, and that gain is counted. One that runs out of steps may have up to 50 meV left. The size correction (after Kumagai and Oba) uses a static permittivity of 12.1 to 16.2 by axis.", "Only its likeliest places were calculated, so a lower one may have been missed. Only the nearest neighbours are listed, so longer bonds may be left out. HSE06 often makes so wide a gap too narrow, by a few tenths of an eV or, in the widest, by over 2 eV, so levels may lie further from one edge or both than is given, and one just inside the true gap may be missed. The edges' error also passes into the formation energies of charged states, and of those with a shallow or localised carrier.", "The remaining notes are on the crystal's structure and ground state.", "The gap of an oxide of Zn, Cd, In or tetravalent Sn in r²SCAN is often half the real one."], "caution": "Some of these results are doubtful; see the notes after them.", "structure": {"cell": {"a": 5.226, "c": 14.113}, "sites": [["In", "6c", 0, 0, 0.1382], ["Ga", "6c", 0, 0, 0.3504], ["O", "18f", 0.0223, 0.3797, 0.9216]], "relaxed_in": "r²SCAN", "starting_structure": "a calculated one from the Alexandria database"}, "values": {"host_band_gap_eV": 3.42, "stable_charges": [1, 0], "transition_levels": [{"charges": "+1/0", "above_valence_band_eV": 3.4, "below_conduction_band_eV": 0.02, "kind": "shallow donor"}], "formation_energy_with_fermi_level_at_valence_band_top_eV": {"+1": -1.96, "0": 1.44}, "formation_energy_with_fermi_level_in_mid_gap_eV": -0.26, "growth_for_these_energies": {"favours_the_defect": "most", "chemical_potentials_from_elements_at_0_K_eV": {"H": -0.71}, "in_equilibrium_with": ["H₂ gas at 1000 K and 1 bar"]}}, "ground_state": {"method": "r²SCAN", "program": "our DFT code", "energy_above_hull_meV_per_atom": 44, "magnetic_order": "none"}, "notes_on_the_results": {"notes": ["Aligned by the mean electrostatic potential, HSE06's valence-band top lies 0.77 eV below r²SCAN's, and its conduction-band bottom 0.21 eV above r²SCAN's, whose gap is 2.44 eV with the supercell's settings. Unless it is said below, a deep level stays put while those edges move, so its depth changes by that edge's shift.", "The level (+1/0) is shallow: no deeper state of its electron was found by a search that began in PBEsol, and a hydrogen-like model with a calculated band mass of 0.22 free-electron masses binds it by roughly 0.017 eV.", "At a charge of +1, it has 1 O at 0.99 Å.", "With the Fermi level at the valence-band top, the formation energy is 6.50 eV at a charge of −1. By these runs that charge is never stable, and in a larger cell the defect may not keep it.", "H₂ is taken as no richer than at 1000 K and 1 bar, and all else is at 0 K. Steam and hydrogen's other gaseous compounds are counted only as solids at 0 K, so in a crystal that hydrogen reduces easily the true formation energy is higher. With the Fermi level less than 1.96 eV above the valence-band top its energy is below zero, so it would form until it had pushed the Fermi level back.", "The remaining notes are on the crystal's structure and ground state.", "The crystal lies 44 meV per atom above another structure of this formula, a measured one (COD 4031807) in space group P6_3/mmc."]}, "run_times": {"this_property": ["Our DFT code, r²SCAN single point (10 atoms, 98 k-points): 7 s on 4 vCPUs (AMD EPYC).", "Our DFT code, HSE06 single point with band energies (10 atoms, 98 k-points, bands at 3 k-points): 50 s on 16 vCPUs (AMD EPYC).", "Our DFT code, r²SCAN single point with band energies (10 atoms, 196 k-points, bands at 4 k-points): 9 s on 4 vCPUs (AMD EPYC).", "Our DFT code, r²SCAN DFPT Γ-point phonons, permittivity and Born charges with their ground state (10 atoms, 5×5×5 k-mesh, further k-points of its own for the field's response): 31 s on 16 vCPUs (AMD EPYC).", "pydefect, finite-size charge corrections, 10 runs: 2 s each on 4 vCPUs (AMD EPYC), summing to 20 s.", "Its runs, timed or not, include those on the perfect crystal, and any on an element, but not those behind its hull of competing phases."]}}